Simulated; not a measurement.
{"formula": "Ca6ZnAl2", "space_group": "Immm", "property": "Bader charges", "method": {"name": "r²SCAN, with Bader's analysis of the density", "program": "our DFT code", "known_error": "In our tests on over 100 crystals, our DFT code's and VASP's mean charges of an element differed by 0.01 e in the median, and by about 0.3 e at most, in perchlorates, where our DFT code's match a calculation with all the electrons."}, "notes": ["Sites are numbered by element in the order of the structure's list, and are given only where an element's atoms differ by 0.05 e or more.", "A Bader charge is not an oxidation state: in a salt it's usually smaller, and in an alloy it also counts how the atoms share the space.", "Our own script averages the atoms' charges, and gives any maximum of the density on a bond between two like atoms of a non-metal or metalloid to those atoms.", "The remaining notes are on the crystal's structure and ground state.", "r²SCAN can give a metal moments that are too large, or that the real one lacks, and can choose the wrong order."], "caution": "Some of these results are doubtful; see the notes after them.", "values": {"mean_charges_e": null}, "structure": {"cell": {"a": 10.098, "b": 10.462, "c": 10.93}, "sites": [["Ca", "8l", 0, 0.2939, 0.3294], ["Ca", "8m", 0.1951, 0, 0.2496], ["Ca", "8n", 0.1761, 0.2661, 0], ["Zn", "2a", 0, 0, 0], ["Zn", "2c", 0.5, 0.5, 0], ["Al", "4e", 0.3626, 0, 0], ["Al", "4j", 0.5, 0, 0.3817]], "relaxed_in": "r²SCAN", "starting_structure": "a calculated one from the Alexandria database"}, "ground_state": {"method": "r²SCAN", "program": "our DFT code", "energy_above_hull_meV_per_atom": 77, "magnetic_order": "ferromagnetic"}, "notes_on_the_results": {"notes": ["A run for this analysis departs from the ground state's: a moment differs by 0.15 μB. So one of the two isn't converged, or they are in different states. For that reason its figures, which follow, don't count as the crystal's values.", "Bader charges, in e, as each element's mean: Ca +1.12, Zn −2.35 and Al −2.18.", "Where an element's atoms differ, their charges by site are: Ca1 +1.19, Ca2 +0.94, Ca3 +1.23, Zn1 −2.06 and Zn2 −2.64.", "The atoms' regions have mean volumes, in Å³, of: Ca 21.0, Zn 60.4 and Al 51.1."]}, "run_times": {"this_property": ["Our DFT code, r²SCAN single point with Bader charges, 2 runs (18 atoms, 192 k-points, spin-polarised): 1.9 to 2.5 min each on 16 vCPUs (AMD EPYC)."]}}